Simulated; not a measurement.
{"formula": "Cu3SbSe4", "space_group": "I-42m", "property": "orbital make-up of the electronic states", "method": {"name": "r²SCAN, with Löwdin's projections of the states", "program": "our DFT code", "known_error": "In our tests on 61 crystals, our DFT code and VASP agreed within 0.05 eV on a centre and 1 point on a share nine times in ten, but another choice of orbitals often changes a share by 10 to 60% of itself, and typically moves a centre by 0.1 eV, or by 0.3 for an early metal's d and 0.7 for a metal's p."}, "notes": ["Our DFT code projects the states on free atoms' orbitals, made orthogonal by Löwdin's method, and our own script averages over energy, so counts and shares are approximate.", "A shell's centre is the mean energy of the middle 80% of its filled states, over all its element's atoms, and its marks are the means around their 10% and 90% points. Its count includes its share of the bonds, so a formally empty shell has one too.", "Energies are from the Fermi level, and states are counted down to −12 eV, or −17 for Sb 5s, Sb 5p and Se 4p. A shell may have gaps between its marks, so its centre is a mean and needn't be a level. Weight in a distant band can pull a mark far out, and the centre too.", "Densities of states are of both spins, and are converged to about 5%, except beside narrow peaks and in dips. Those at the Fermi level are averaged over about 0.1 eV, so beside a steep edge they take in its tail.", "The rest of the states lies in shells that aren't named, such as most elements' outer s, or in no orbital, as between the atoms. Most metals' empty p shells aren't projected on, so their neighbours' counts and shares take in part of that weight.", "These states are calculated without spin–orbit coupling, which would split Sb 5p and Se 4p.", "The remaining notes are on the crystal's structure and ground state.", "r²SCAN puts Cu's and Ag's filled d levels too high, so such a compound's gap is typically 0.6 to 1.1 eV too narrow, and can close."], "caution": "The crystal's structure or ground state is in some doubt; see the notes after the results.", "values": {"filled_shells": {"Cu 3d": {"electrons_per_atom": 9.7, "centre_eV": -2.31, "lower_mark_eV": -4.0, "upper_mark_eV": -1.1}, "Sb 5s": {"electrons_per_atom": 1.7, "centre_eV": -10.34, "lower_mark_eV": -14.8, "upper_mark_eV": -4.9}, "Sb 5p": {"electrons_per_atom": 2.6, "centre_eV": null, "lower_mark_eV": null, "upper_mark_eV": -1.7}, "Se 4p": {"electrons_per_atom": 4.7, "centre_eV": -3.86, "lower_mark_eV": -5.9, "upper_mark_eV": -0.9}}, "states_at_the_fermi_level_per_eV_per_atom": 0.24, "mean_states_per_eV_per_atom_in_ranges_from_the_fermi_level": {"−1.5 to 0 eV": 0.74, "−0.3 to 0 eV": 0.3, "0 to 0.3 eV": 0.22, "0 to 1.5 eV": 0.17}, "shares_at_the_fermi_level_percent": {"Se 4p": 57, "Cu 3d": 31, "Sb 5s": 7, "Sb 5p": 1, "the rest": 4}, "states_at_the_fermi_level_per_eV_per_atom_of_its_element": {"Cu 3d": 0.2, "Sb 5s": 0.13, "Sb 5p": 0.026, "Se 4p": 0.27}}, "structure": {"cell": {"a": 5.664, "c": 11.286}, "sites": [["Cu", "2a", 0, 0, 0], ["Cu", "4d", 0, 0.5, 0.25], ["Sb", "2b", 0, 0, 0.5], ["Se", "8i", 0.2343, 0.2343, 0.1337]], "relaxed_in": "r²SCAN", "starting_structure": "a measured one from the Crystallography Open Database"}, "ground_state": {"method": "r²SCAN", "program": "our DFT code", "energy_above_hull_meV_per_atom": 0, "magnetic_order": "none"}, "notes_on_the_results": {"notes": ["Part of Sb 5p lies far down, among the s bands, which pull its lower mark down to −12.7 eV, and can pull its centre too, which comes out at −5.30 eV, so neither is given as a value.", "Within 1.5 eV of the Fermi level the density of states, per eV and atom and averaged over about 0.1 eV, is highest (1.22) at −1.30 eV. It stays above half of that from −2.63 to −0.43 eV. Unaveraged, it is under 0.002, as in a gap or a very light band, from about +0.78 to +1.28 eV.", "The remaining notes are on the crystal's structure and ground state.", "Learned potentials relaxed some other structures of this formula and put them higher, and DFT didn't calculate them, so one may still be lower."]}, "run_times": {"this_property": ["Our DFT code, r²SCAN single point with density of states (8 atoms, 7×7×7 k-mesh, 13×13×13 k-mesh for the density of states): 39 s on 16 vCPUs (Intel Xeon)."]}}